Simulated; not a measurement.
{"formula": "Ag3OsBr2Cl6", "space_group": "C2/m", "property": "refractive index and optical absorption", "method": {"name": "r²SCAN+rVV10 by independent particles, moved to HSE06's gap, without excitons, local fields, phonons or spin–orbit coupling", "program": "dft", "known_error": "In our test on PbTe, whose gap spin–orbit coupling nearly closes, this method falsely made it a solar cell of 28% efficiency."}, "notes": ["Spin–orbit coupling, which is left out, may change the gap and this spectrum.", "The onsets share the error of HSE06's gap. In our one test on a magnet of a 4d or 5d metal HSE06's gap was about 2 eV wider than the measured one, and in 44 magnetic insulators of 3d metals it missed by 0.7 eV on average.", "The remaining notes are on the crystal's structure and ground state.", "Without a U, the gap in r²SCAN+rVV10 of a compound with moments on an open d shell can be several times too narrow.", "The magnetic orders were compared without spin–orbit coupling, which is strong on Os, and can change which is lowest.", "r²SCAN+rVV10 can choose the wrong magnetic order, or give one to a crystal that really has none."], "caution": "Some of these results are doubtful; see the notes after them.", "structure": {"cell": {"a": 14.041, "b": 7.203, "c": 5.707, "beta": 93.93}, "sites": [["Ag", "2a", 0, 0, 0], ["Ag", "4f", 0.25, 0.25, 0.5], ["Os", "2d", 0, 0.5, 0.5], ["Br", "4i", 0.1817, 0, 0.1974], ["Cl", "4i", 0.3739, 0, 0.7418], ["Cl", "8j", 0.0773, 0.2708, 0.7259]], "relaxed_in": "r²SCAN+rVV10", "starting_structure": "a calculated one from the Alexandria database"}, "values": {"refractive_index_at_long_wavelengths": 3.53, "electronic_permittivity": 12.5, "refractive_index_at_589_nm": 1.86, "refractive_index_at_589_nm_by_polarisation": {"at 13° from a": 0.95, "along b": 2.19, "at 17° from c": 2.23}, "birefringence_at_long_wavelengths": 1.399, "birefringence_at_589_nm": 1.282, "abbe_number": null, "onset_of_direct_absorption_at_1_per_μm_eV": 0.7, "onset_above_band_gap_eV": 0.2, "onset_of_direct_absorption_at_10_per_μm_eV": 0.8, "direct_absorption_at_589_nm_per_μm": 15, "efficiency_of_an_ideal_solar_cell_0.5_μm_thick_by_direct_absorption_percent": 13.0}, "ground_state": {"method": "r²SCAN+rVV10", "program": "dft", "energy_above_hull_meV_per_atom": 6, "magnetic_order": "antiferromagnetic"}, "notes_on_the_results": {"notes": ["Spin–orbit coupling takes much of r²SCAN+rVV10's gap, so this spectrum, which lacks it, may be far from the real one.", "Every transition is moved up by 0.44 eV, which makes the least direct gap 0.63 eV, as in HSE06. The band gap in HSE06 is 0.49 eV, and without phonons nothing is absorbed between the two.", "The transition across r²SCAN+rVV10's least direct gap is weak: its Kane energy 2|p|²/m is 0.02 eV, as a mean over polarisations. No transition at that point up to 3.0 eV higher has a mean Kane energy of 1 eV.", "Some polarisation reaches 1 per μm at 0.67 eV, and at 0.77 eV all of them do, a spread of 0.10 eV. The first polarisation lies along b and the last at 17° from c, 90° apart.", "Up to 8 eV, the mean ε₂, smoothed by 0.1 eV, has peaks of 24 at 0.9 eV, 2.5 at 3.2 eV and 3.4 at 6.5 eV.", "Light of 589 nm lies above the direct gap, so the index there is the real part of a complex one, which we haven't tested and which can change fast with the wavelength. The mean index rises by 0.2867 from 656 to 486 nm, for an Abbe number of 3.0, which doesn't count, since the crystal absorbs at or near those wavelengths.", "Sunlight (AM1.5G) offers 66.8 mA/cm² above the band gap of 0.49 eV, of which a film 500 nm thick on a mirror, with no reflection at its front, absorbs 60.7 by direct transitions. With only the radiative loss of a perfect absorber with that gap, a film's efficiency would be 13.0%. That is as uncertain as the absorption near the edge.", "The shift exceeds the gap that it corrects, so the strength of the absorption near the edge is uncertain. Where that absorption is strong, the index is uncertain too, even at long wavelengths. In a magnet one shift for all transitions is crude, and those within an ion's own shell, which colour many such crystals, are missing. If p, d or f levels of Os form a band edge, spin–orbit coupling mixes them, which can brighten a weak or forbidden transition, though not one that parity forbids, and can shrink the spread between polarisations."]}, "run_times": {"this_property": ["HSE06 single point with band energies, 2 runs (24 atoms, 16 k-points, spin-polarised): 78 s (bands at 6 k-points) and 2.7 min (bands at 5 k-points) on 16 vCPUs.", "HSE06 single point with band energies (24 atoms, 16 k-points, bands at 6 k-points, spin-polarised): 1.7 min on 32 vCPUs (Intel Xeon).", "PBEsol+U single point, 4 runs (24 atoms, 9 k-points, spin-polarised): 22 to 36 s each on 4 vCPUs (Intel Xeon), summing to 1.9 min.", "PBEsol+U search for the lowest filling of the orbitals (24 atoms, 9 k-points, spin-polarised, light settings): 3.5 min on 4 vCPUs (Intel Xeon).", "r²SCAN+rVV10 single point with independent-particle optics (24 atoms, 180 k-points, 90-point k-mesh for the optics, 245 bands, k·p interpolation between the k-points, spin-polarised): 4.2 min on 16 vCPUs (Intel Xeon).", "r²SCAN+rVV10 single point with independent-particle optics (24 atoms, 180 k-points, 1 k-point for the optics, 40 empty bands, spin-polarised): 2.4 min on 16 vCPUs (Intel Xeon).", "Together these used 4.1 vCPU-hours."]}}